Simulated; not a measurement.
{"formula": "UCoAs2", "space_group": "P4/nmm", "property": "relaxed structure and formation energy", "method": {"name": "r²SCAN", "program": "dft", "known_error": "On compounds of Pa to Cm in our tests, with or without rVV10, it missed over 50 measured formation enthalpies by 0.07 to 0.08 eV per atom and 147 volumes by 2.2% on average."}, "notes": ["A learned potential took the relaxation's first steps, and DFT finished it. No distortion of lower symmetry was looked for, except any that an order of spins or orbitals brings, so the crystal may be unstable against one.", "The values with spin–orbit coupling rest on a further run, with no atom moved and the spins started along c. All the others leave it out. With Pa to Cm we haven't tested the coupling's effect on the formation energy against measurement, and it can differ much between functionals and between programs.", "The hull is built from a list of measured and predicted phases of these elements, in the same method. Most of those were relaxed by a learned potential and then loosely by DFT, which in a few left the potential's cell as it was.", "In our tests the cohesive energies of 22 transition metals missed by 0.4 eV per atom on average, and a compound carries its elements' errors in proportion.", "In our tests the cohesive energies of Th to Cm missed by up to 1 eV per atom.", "The states at the Fermi level are averaged over about 0.1 eV.", "A label such as As1 counts that element's sites, in the structure's order.", "Our list of phases has no other structure of this formula, so none was compared.", "r²SCAN puts the magnetic metals Cr, Fe and Co too low in energy beside many of their compounds, so one that has been made can seem unstable, most of all where that element is among its competing phases. In our tests, the formation energies of CoSb, Co₂P, Zr₂Co, HfCo₂, FeGe, FeSi and Cr₃Si lay about 0.1 to 0.2 eV per atom above measured ones, but those of Pt's alloys with Cr or Fe (CrPt₃, FePt, FePt₃ and Fe₃Pt) lay about as far below.", "A partly filled 5f shell has several states in r²SCAN, and a calculation can end in one that is up to 0.1 eV per atom above the lowest, with another gap and another ranking of the magnetic orders. In our tests, r²SCAN's volumes for metals with moments on uranium ran from 4% too small to 7% too large.", "The moments on uranium are the spins alone, without the orbital moment, which opposes the spin and is usually as large or larger. The real moments on uranium, and their order, may be quite different, and in many such metals they vanish.", "Uranium has no stable isotope, so this crystal is radioactive.", "DFT can miss strong correlation in the 5f bands of uranium, so the real states at the Fermi level may be quite different.", "r²SCAN can give a metal moments that are too large, or that the real one lacks, and can choose the wrong order."], "caution": "Some of these results are doubtful; see the notes after them.", "structure": {"origin_choice": 2, "cell": {"a": 4.016, "c": 8.989}, "sites": [["U", "2c", 0.25, 0.25, 0.2484], ["Co", "2a", 0.75, 0.25, 0], ["As", "2b", 0.75, 0.25, 0.5], ["As", "2c", 0.25, 0.25, 0.8518]], "relaxed_in": "r²SCAN", "before_relaxation": {"source": "a measured one from the Crystallography Open Database", "space_group": "P4/nmm", "origin_choice": 2, "cell": {"a": 3.961, "c": 9.149}, "sites": [["U", "2c", 0.25, 0.25, 0.2529], ["Co", "2a", 0.75, 0.25, 0], ["As", "2b", 0.75, 0.25, 0.5], ["As", "2c", 0.25, 0.25, 0.8505]]}}, "values": {"formation_energy_eV_per_atom": -0.713, "energy_above_hull_meV_per_atom": 0, "cohesive_energy_eV_per_atom": 4.7, "band_gap_eV": 0.0, "states_at_fermi_level_per_eV_per_atom": 0.56, "unenhanced_sommerfeld_coefficient_mJ_per_K2_per_mol_of_atoms": 1.33, "density_g_per_cm3": 10.23, "volume_Å3_per_atom": 18.12, "magnetic_order": "ferrimagnetic", "kind_of_order_is_decided_in_this_method": false, "net_moment_μB_per_formula_unit": 0.58, "formation_energy_with_spin_orbit_eV_per_atom": -0.724, "band_gap_with_spin_orbit_eV": 0.0, "states_at_fermi_level_with_spin_orbit_per_eV_per_atom": 0.59, "dimensions_of_bonding": 3, "is_polar": false, "nearest_neighbours_Å": {"Co–As": 2.41, "As–As": 2.84, "U–As": 2.98}, "neighbours": {"U": "8 As (4 at 2.98 and 4 at 3.02 Å) and 4 Co at 3.00 Å [1 more As at 3.56 Å]", "Co": "4 As at 2.41 Å, 4 Co at 2.84 Å and 4 U at 3.00 Å [CoAs₄ tetrahedron]", "As1": "4 As at 2.84 Å and 4 U at 3.02 Å", "As2": "4 Co at 2.41 Å and 4 U at 2.98 Å"}, "lowest_mixture_of_other_formulas": [{"formula": "UCo2As2", "space_group": "P4/nmm", "share_of_atoms": 0.417, "formation_energy_eV_per_atom": -0.579, "structure_is_by_analogy": true}, {"formula": "UAs", "space_group": "R-3m", "share_of_atoms": 0.333, "formation_energy_eV_per_atom": -1.202, "structure_is_from": "the Materials Project"}, {"formula": "CoAs2", "space_group": "P2_1/c", "share_of_atoms": 0.25, "formation_energy_eV_per_atom": -0.277, "structure_is_from": "the Materials Project"}], "energy_above_that_mixture_meV_per_atom": -2}, "measured": ["Measured at an unlisted temperature: a = 3.961 Å and c = 9.149 Å (Kaczorowski et al., Journal of Alloys and Compounds 302, 1, 2000; COD 1521346). The relaxed volume is 1.0% larger. In the measured cell, the relaxed fractional coordinates put every atom within 0.05 Å of its measured place.", "The measured net moment is about 1.8 μB per formula unit (quoted by Werwiński and Szajek, Acta Physica Polonica A, 2009). In U the orbital moment opposes the spin and is often the larger, so the measured moment can't be compared with a calculated spin, and any nearness of the two is chance.", "A measured moment includes the orbital part, which a calculation without spin–orbit coupling leaves out.", "Measured: net moment 0.45 μB/atom (roughly).", "Measured: saturation moment per atom 0.45 μB.", "Measured: volume 17.95 Å³/atom (diffraction)."], "notes_on_the_results": {"notes": ["Through its 8 As, U shares faces with 4 U, edges with 4 U and 4 Co, and corners with 4 U and 8 Co. Through its 4 As, Co shares edges with 4 U and 4 Co, and corners with 8 U and 4 Co (Co–As–Co 113°).", "The formation energy is relative to α-U, ferromagnetic fcc Co (lower in r²SCAN than its usual form) and black As (not its usual form).", "The relaxed crystal is itself among the listed phases, one from the Materials Project, and the Materials Project or the COD lists a sample in its space group.", "The magnetic order is undecided, since the lowest states are too close to rank with confidence."]}, "run_times": {"relaxation_and_ground_state": ["r²SCAN single point, 18 runs (8 atoms): from 18 s (294 k-points, light settings) to 8.4 min (294 k-points, spin-polarised, light settings) on 4 vCPUs (AMD EPYC), summing to 26 min.", "r²SCAN single point, 13 runs (spin-polarised): from 24 s to 4.8 min (both of those: 16 atoms, 196 k-points, light settings) on 16 vCPUs (AMD EPYC), summing to 15 min.", "r²SCAN relaxation, 6 runs (spin-polarised): from 54 s (8 atoms, 256 k-points, 6 steps) to 2.5 min (8 atoms, 256 k-points, 7 steps) on 16 vCPUs (AMD EPYC), summing to 9.6 min.", "r²SCAN single point with band energies (8 atoms, 648 k-points, bands at 160 k-points, spin-polarised): 29 s on 16 vCPUs (AMD EPYC).", "r²SCAN single point with density of states (8 atoms, 128 k-points, 1,024-point k-mesh for the density of states, spin-polarised): 16 s on 16 vCPUs (AMD EPYC).", "r²SCAN+SOC single point with density of states (8 atoms, 128 k-points, 1,024-point k-mesh for the density of states): 93 s on 16 vCPUs (AMD EPYC).", "Together these used 8.8 vCPU-hours."]}}